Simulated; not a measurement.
{"material": "Tl(0001) on Al-ended LiAlO₂(101) (γ-LiAlO₂ structure)", "family": "metal films on oxides and halides", "design": {"metal": "Tl(0001)", "substrate": "LiAlO2(101):Al"}, "interface": "Tl(0001) on Al-ended LiAlO₂(101) (γ-LiAlO₂ structure)", "metal_structure": "hcp", "model": "A clean film on a clean face, at 0 K. It is strained to a common cell with at least six of its atoms to a layer, and never to a smaller one or a multiple of that, even where the two lattices match, so it usually meets the face at many different sites. The work of adhesion is the work to part them, or twice the metal's surface energy if that is less. The contact angle follows from it by the Young–Dupré equation.", "method": "r²SCAN+rVV10 with PAW at 450 eV, in the DFT code. The learned potential PET-MAD searched for the face's reconstruction and the film's placing, and DFT relaxed the lowest that it found, with the ceramic's lower half held and the film's outer layers rigid. There is no dipole correction. Each material's crystal and surface energy, and an insulator's band edges, were calculated once beforehand, and aren't among this design's timed runs.", "check_against_measurements": {"summary": "The work of adhesion was compared with published wetting, mostly read at second hand (Harding 1970, Ogino 1973, Li 1992, Gladkikh 2015, and others). Nearly all is of liquid drops, whose works were divided by 0.78, the median ratio of the liquids' measured tensions to the calculated surface energies. On 46 pairs, changes were 0.73 J/m² off, against 0.84 for predicting none, but changes of substrate alone were no better than predicting none, and Fe, Co and Ni on silica came out about 1 J/m² too low. So the least change is supported only for a change of metal. A single contact angle, fitted to all pairs, does better, at 0.60. Pairs that reacted in the laboratory were left out, though some are allowed here, such as Ti on MgO. The angle was not scored, and the height and the barrier are unchecked. Three pairs that were found later, on Y₂O₃ and BaTiO₃, were missed by 0.4 to 0.6 J/m², and leave those figures nearly as they are. Only 16 of the listed crystals were compared, so the rest are unchecked, as are films of Sb, Bi and compounds.", "properties": {"work of adhesion": {"bar": "missed, with an error in a change of 0.73 J/m² where at most 0.45 was allowed, and 73% of signs right where 80% were needed", "least_change_taken_as_resolved": "0.8 J/m²"}}, "failed": {"a work of adhesion's change between two substrates": "an error in a change of 0.68 J/m², against a bar of 0.45 and 0.60 for predicting no change"}}, "known_limit": "The work to part is the strained film's, while the metal's surface energy is the unstrained one. The contact angle, the cap on the work of adhesion and any interface energy therefore mix the two, and may be biased where the strain changes the film's area by over 5%, as it does in this cell. The size of that bias wasn't calculated.", "warnings": ["This face's ending names its highest atoms, or an ionic crystal's highest cation, which needn't make up its whole outer plane."], "caution": "Some of these results are doubtful; see the notes after them.", "work_of_adhesion_J_per_m2": 0.61, "work_to_part_J_per_m2": 0.61, "work_to_part_before_sides_relax_J_per_m2": 1.1, "work_to_part_by_PET_MAD_J_per_m2": 0.58, "given_back_as_sides_relax_J_per_m2": {"film": 0.18, "ceramic": 0.31}, "contact_angle_degrees": 72, "metal_surface_energy_J_per_m2": 0.47, "ceramic_surface_energy_mean_of_both_faces_J_per_m2": 1.73, "first_layer_above_highest_ceramic_atom_angstrom": 1.85, "first_layer_to_nearest_ceramic_atom": {"Tl–O": {"least_angstrom": 2.54, "mean_angstrom": 3.05, "film_atoms": 11, "film_atoms_near_the_least": 5, "near_means_within_angstrom": 0.35}, "Tl–Al": {"least_angstrom": 2.86, "mean_angstrom": 3.12, "film_atoms": 11, "film_atoms_near_the_least": 6, "near_means_within_angstrom": 0.35}, "Tl–Li": {"least_angstrom": 4.11, "mean_angstrom": 4.64, "film_atoms": 11, "film_atoms_near_the_least": 3, "near_means_within_angstrom": 0.35}}, "in_the_top_angstrom_of_a_cell_of_the_bare_face": "3 O and 1 Al", "area_angstrom2": 124.7, "film_principal_strains": [0.0615, 0.0128], "angle_as_laid_between_film_shortest_in_plane_bond_and_face_shortest_repeat_degrees": 24.2, "k_mesh": [3, 2, 1], "electron_barrier_with_HSE06_edges_eV": 2.77, "ceramic_HSE06_gap_on_its_mesh_eV": 6.59, "barrier_range_over_the_middle_atoms_eV": 0.32, "barrier_definition": "The bulk's HSE06 conduction edge, lined up on the electrostatic potential at the slab's middle atoms, less the slab's r²SCAN+rVV10 Fermi level. The range is the span of those atoms' line-ups. That span is between single sites of a thin, relaxed slab, and isn't the mean's error. In 173 test designs the innermost atoms alone moved the mean by at most about 0.25 eV.", "bulk_HSE06_and_r2SCAN_edges_seconds_on_16_CPUs": 29, "crystals": ["LiAlO₂ is indexed in P41212, with a = 5.143 Å, c = 6.233 Å, as DFT relaxed it. It started from the Crystallography Open Database's entry 4002659, which PET-MAD relaxed first."], "structure_relaxed_by_PET_MAD": {"cell_angstrom": [[8.081, -5.143, 0.0], [8.081, 10.285, 0.0], [0.0, 0.0, 32.893]], "elements": ["O", "O", "O", "Al", "Al", "Al", "O", "O", "O", "O", "O", "O", "Al", "Al", "Al", "Al", "Al", "Al", "O", "O", "O", "O", "O", "O", "Al", "Al", "Al", "O", "O", "O", "Li", "Li", "Li", "O", "O", "O", "Li", "Li", "Li", "Li", "Li", "Li", "O", "O", "O", "Li", "Li", "Li", "O", "O", "O", "Al", "Al", "Al", "O", "O", "O", "O", "O", "O", "Al", "Al", "Al", "Al", "Al", "Al", "O", "O", "O", "O", "O", "O", "Al", "Al", "Al", "O", "O", "O", "Li", "Li", "Li", "O", "O", "O", "Li", "Li", "Li", "Li", "Li", "Li", "O", "O", "O", "Li", "Li", "Li", "O", "O", "O", "Al", "Al", "Al", "O", "O", "O", "O", "O", "O", "Al", "Al", "Al", "Al", "Al", "Al", "O", "O", "O", "O", "O", "O", "Al", "Al", "Al", "O", "O", "O", "Li", "Li", "Li", "O", "O", "O", "Li", "Li", "Li", "Li", "Li", "Li", "O", "O", "O", "Li", "Li", "Li", "Tl", "Tl", "Tl", "Tl", "Tl", "Tl", "Tl", "Tl", "Tl", "Tl", "Tl", "Tl", "Tl", "Tl", "Tl", "Tl", "Tl", "Tl", "Tl", "Tl", "Tl", "Tl", "Tl", "Tl", "Tl", "Tl", "Tl", "Tl", "Tl", "Tl", "Tl", "Tl", "Tl", "Tl", "Tl", "Tl", "Tl", "Tl", "Tl", "Tl", "Tl", "Tl", "Tl", "Tl"], "positions_angstrom": [[3.126, 3.702, 17.252], [11.214, 3.751, 17.243], [3.065, -1.337, 17.239], [9.61, -0.876, 16.936], [9.609, 4.301, 16.935], [1.448, -0.834, 16.919], [1.334, 0.879, 16.788], [9.515, 0.838, 16.773], [9.475, 6.011, 16.772], [5.776, 4.264, 16.353], [13.851, 4.305, 16.348], [5.777, -0.884, 16.343], [5.96, 0.824, 16.303], [5.951, 5.983, 16.295], [13.989, 6.026, 16.272], [4.287, 3.436, 15.968], [12.374, 3.455, 15.959], [4.26, -1.669, 15.994], [4.526, 1.7, 15.936], [12.609, 1.723, 15.918], [12.548, 6.882, 15.923], [8.812, -1.699, 15.633], [8.831, 3.429, 15.653], [8.781, 8.578, 15.626], [8.796, -3.442, 15.386], [8.837, 1.681, 15.411], [8.808, 6.83, 15.389], [7.206, 1.116, 15.121], [7.193, 6.231, 15.093], [7.165, -4.001, 15.086], [7.164, 4.108, 14.955], [7.139, 9.295, 14.94], [7.145, -1.034, 14.953], [3.693, 4.036, 14.423], [11.768, 4.05, 14.418], [3.68, -1.079, 14.43], [3.514, 0.945, 14.452], [11.599, 0.94, 14.46], [11.583, 6.099, 14.454], [10.007, -1.62, 13.92], [10.008, 3.514, 13.922], [10.005, 8.663, 13.917], [1.728, 1.509, 13.954], [9.82, 1.508, 13.954], [9.81, 6.661, 13.947], [6.373, 1.608, 13.418], [6.364, 6.753, 13.412], [6.356, -3.512, 13.397], [6.341, 3.645, 13.261], [14.418, 3.648, 13.26], [6.339, -1.486, 13.257], [4.712, 4.239, 12.992], [12.788, 4.244, 12.99], [4.704, -0.898, 13.001], [4.7, 0.857, 12.797], [12.781, 0.851, 12.794], [12.783, 5.997, 12.792], [9.039, -0.849, 12.453], [9.036, 4.294, 12.455], [9.033, 9.438, 12.452], [1.165, 0.906, 12.398], [9.25, 0.905, 12.402], [9.246, 6.048, 12.397], [7.555, 3.473, 11.99], [7.553, 8.616, 11.99], [7.555, -1.664, 11.989], [7.763, 1.719, 11.959], [7.758, 6.863, 11.955], [7.76, -3.418, 11.955], [3.996, 3.425, 11.613], [12.079, 3.425, 11.612], [3.996, -1.718, 11.62], [4.003, 1.671, 11.402], [12.084, 1.671, 11.402], [12.084, 6.813, 11.402], [2.381, 1.067, 11.124], [10.462, 1.067, 11.124], [10.462, 6.21, 11.124], [10.429, -0.959, 10.96], [10.429, 4.184, 10.96], [2.348, -0.959, 10.96], [6.989, 4.062, 10.438], [15.07, 4.062, 10.438], [6.989, -1.081, 10.438], [6.842, 0.983, 10.406], [6.842, 6.126, 10.406], [6.842, -4.16, 10.406], [5.18, 3.541, 9.969], [13.261, 3.541, 9.969], [5.18, -1.602, 9.969], [5.033, 1.492, 9.987], [13.114, 1.492, 9.987], [13.114, 6.635, 9.987], [1.597, 1.633, 9.478], [9.677, 1.633, 9.478], [9.677, 6.775, 9.478], [9.645, -1.52, 9.306], [9.645, 3.623, 9.306], [9.645, 8.765, 9.306], [8.032, 4.252, 9.026], [8.032, 9.395, 9.026], [8.032, -0.891, 9.026], [8.052, 0.87, 8.824], [8.052, 6.012, 8.824], [8.052, -4.273, 8.824], [4.24, 4.291, 8.418], [12.321, 4.291, 8.418], [4.24, -0.852, 8.418], [4.511, 0.915, 8.41], [12.592, 0.915, 8.41], [12.592, 6.058, 8.41], [2.741, 3.452, 7.976], [10.822, 3.452, 7.976], [2.741, -1.69, 7.976], [3.009, 1.705, 7.983], [11.09, 1.705, 7.983], [11.09, 6.848, 7.983], [7.33, 3.477, 7.586], [7.33, 8.62, 7.586], [7.33, -1.665, 7.586], [7.399, 1.695, 7.369], [7.399, 6.838, 7.369], [7.399, -3.447, 7.369], [5.776, 1.044, 7.212], [5.776, 6.187, 7.212], [13.856, 6.187, 7.212], [5.678, 4.245, 7.146], [13.758, 4.245, 7.146], [5.678, -0.898, 7.146], [10.137, -1.148, 6.477], [10.137, 3.995, 6.477], [2.056, -1.148, 6.477], [2.047, 0.66, 6.793], [10.128, 0.66, 6.793], [10.128, 5.803, 6.793], [9.584, -2.562, 5.5], [9.584, 2.581, 5.5], [9.584, 7.724, 5.5], [8.494, -3.87, 6.081], [8.494, 1.273, 6.081], [8.494, 6.416, 6.081], [8.352, 9.696, 6.254], [8.352, -0.589, 6.254], [8.352, 4.554, 6.254], [9.031, -1.175, 19.76], [13.342, -1.064, 19.214], [15.246, 1.607, 18.8], [8.549, -6.083, 19.659], [15.24, -3.834, 18.924], [16.845, -1.187, 19.671], [19.015, 1.776, 18.694], [11.313, -3.807, 18.509], [11.153, 1.559, 18.604], [21.203, -0.717, 19.204], [15.162, -8.366, 18.707], [8.016, -3.099, 21.974], [11.552, -2.26, 21.876], [13.167, 1.074, 21.878], [14.692, 4.113, 22.108], [14.039, -5.238, 21.702], [15.149, -1.946, 22.089], [16.857, 1.419, 21.821], [10.56, -5.653, 21.962], [17.598, -4.238, 21.936], [19.124, -1.223, 21.917], [20.676, 1.895, 21.869], [9.802, -1.756, 24.635], [13.474, -1.288, 24.635], [14.944, 1.984, 24.635], [8.332, -5.029, 24.635], [15.678, -4.094, 24.635], [17.148, -0.821, 24.635], [18.617, 2.452, 24.635], [12.005, -4.561, 24.635], [11.271, 1.517, 24.635], [20.821, -0.354, 24.635], [14.209, -7.366, 24.635], [8.087, -3.003, 27.393], [11.76, -2.535, 27.393], [13.23, 0.737, 27.393], [14.699, 4.01, 27.393], [13.964, -5.34, 27.393], [15.434, -2.068, 27.393], [16.903, 1.205, 27.393], [10.291, -5.808, 27.393], [17.637, -4.873, 27.393], [19.106, -1.6, 27.393], [20.576, 1.672, 27.393]]}, "structure_relaxed_by_DFT": {"cell_angstrom": [[8.081, -5.143, 0.0], [8.081, 10.285, 0.0], [0.0, 0.0, 32.893]], "elements": ["O", "O", "O", "Al", "Al", "Al", "O", "O", "O", "O", "O", "O", "Al", "Al", "Al", "Al", "Al", "Al", "O", "O", "O", "O", "O", "O", "Al", "Al", "Al", "O", "O", "O", "Li", "Li", "Li", "O", "O", "O", "Li", "Li", "Li", "Li", "Li", "Li", "O", "O", "O", "Li", "Li", "Li", "O", "O", "O", "Al", "Al", "Al", "O", "O", "O", "O", "O", "O", "Al", "Al", "Al", "Al", "Al", "Al", "O", "O", "O", "O", "O", "O", "Al", "Al", "Al", "O", "O", "O", "Li", "Li", "Li", "O", "O", "O", "Li", "Li", "Li", "Li", "Li", "Li", "O", "O", "O", "Li", "Li", "Li", "O", "O", "O", "Al", "Al", "Al", "O", "O", "O", "O", "O", "O", "Al", "Al", "Al", "Al", "Al", "Al", "O", "O", "O", "O", "O", "O", "Al", "Al", "Al", "O", "O", "O", "Li", "Li", "Li", "O", "O", "O", "Li", "Li", "Li", "Li", "Li", "Li", "O", "O", "O", "Li", "Li", "Li", "Tl", "Tl", "Tl", "Tl", "Tl", "Tl", "Tl", "Tl", "Tl", "Tl", "Tl", "Tl", "Tl", "Tl", "Tl", "Tl", "Tl", "Tl", "Tl", "Tl", "Tl", "Tl", "Tl", "Tl", "Tl", "Tl", "Tl", "Tl", "Tl", "Tl", "Tl", "Tl", "Tl", "Tl", "Tl", "Tl", "Tl", "Tl", "Tl", "Tl", "Tl", "Tl", "Tl", "Tl"], "positions_angstrom": [[3.162, 3.704, 17.222], [11.221, 3.741, 17.241], [3.097, -1.328, 17.23], [9.663, -0.868, 16.889], [9.635, 4.319, 16.923], [1.496, -0.808, 16.88], [1.375, 0.897, 16.755], [9.504, 0.841, 16.79], [9.476, 6.022, 16.782], [5.812, 4.267, 16.353], [13.864, 4.313, 16.36], [5.809, -0.891, 16.334], [5.982, 0.817, 16.295], [5.965, 5.986, 16.292], [14.009, 6.03, 16.254], [4.327, 3.436, 15.954], [12.39, 3.456, 15.967], [4.287, -1.673, 15.988], [4.562, 1.702, 15.903], [12.632, 1.727, 15.899], [12.576, 6.883, 15.882], [8.836, -1.689, 15.606], [8.85, 3.438, 15.649], [8.808, 8.589, 15.611], [8.814, -3.434, 15.366], [8.851, 1.687, 15.418], [8.828, 6.837, 15.393], [7.228, 1.108, 15.114], [7.211, 6.237, 15.099], [7.191, -4.024, 15.07], [7.187, 4.131, 14.956], [7.15, 9.294, 14.949], [7.17, -1.008, 14.939], [3.712, 4.048, 14.422], [11.78, 4.058, 14.427], [3.692, -1.067, 14.433], [3.527, 0.952, 14.447], [11.618, 0.954, 14.451], [11.6, 6.103, 14.443], [10.028, -1.621, 13.903], [10.018, 3.52, 13.923], [10.018, 8.665, 13.91], [1.744, 1.521, 13.934], [9.831, 1.513, 13.955], [9.821, 6.661, 13.945], [6.374, 1.618, 13.426], [6.367, 6.76, 13.42], [6.358, -3.514, 13.397], [6.35, 3.649, 13.264], [14.421, 3.647, 13.262], [6.343, -1.489, 13.256], [4.722, 4.243, 12.987], [12.793, 4.243, 12.992], [4.711, -0.896, 13.0], [4.71, 0.861, 12.792], [12.79, 0.856, 12.791], [12.787, 5.998, 12.789], [9.044, -0.849, 12.446], [9.044, 4.292, 12.449], [9.04, 9.436, 12.444], [1.165, 0.905, 12.393], [9.253, 0.906, 12.406], [9.248, 6.048, 12.399], [7.56, 3.473, 11.991], [7.555, 8.616, 11.991], [7.559, -1.664, 11.989], [7.766, 1.719, 11.958], [7.761, 6.862, 11.955], [7.76, -3.42, 11.95], [4.003, 3.428, 11.609], [12.081, 3.427, 11.611], [3.999, -1.716, 11.617], [4.003, 1.671, 11.402], [12.084, 1.671, 11.402], [12.084, 6.813, 11.402], [2.381, 1.067, 11.124], [10.462, 1.067, 11.124], [10.462, 6.21, 11.124], [10.429, -0.959, 10.96], [10.429, 4.184, 10.96], [2.348, -0.959, 10.96], [6.989, 4.062, 10.438], [15.07, 4.062, 10.438], [6.989, -1.081, 10.438], [6.842, 0.983, 10.406], [6.842, 6.126, 10.406], [6.842, -4.16, 10.406], [5.18, 3.541, 9.969], [13.261, 3.541, 9.969], [5.18, -1.602, 9.969], [5.033, 1.492, 9.987], [13.114, 1.492, 9.987], [13.114, 6.635, 9.987], [1.597, 1.633, 9.478], [9.677, 1.633, 9.478], [9.677, 6.775, 9.478], [9.645, -1.52, 9.306], [9.645, 3.623, 9.306], [9.645, 8.765, 9.306], [8.032, 4.252, 9.026], [8.032, 9.395, 9.026], [8.032, -0.891, 9.026], [8.052, 0.87, 8.824], [8.052, 6.012, 8.824], [8.052, -4.273, 8.824], [4.24, 4.291, 8.418], [12.321, 4.291, 8.418], [4.24, -0.852, 8.418], [4.511, 0.915, 8.41], [12.592, 0.915, 8.41], [12.592, 6.058, 8.41], [2.741, 3.452, 7.976], [10.822, 3.452, 7.976], [2.741, -1.69, 7.976], [3.009, 1.705, 7.983], [11.09, 1.705, 7.983], [11.09, 6.848, 7.983], [7.33, 3.477, 7.586], [7.33, 8.62, 7.586], [7.33, -1.665, 7.586], [7.399, 1.695, 7.369], [7.399, 6.838, 7.369], [7.399, -3.447, 7.369], [5.776, 1.044, 7.212], [5.776, 6.187, 7.212], [13.856, 6.187, 7.212], [5.678, 4.245, 7.146], [13.758, 4.245, 7.146], [5.678, -0.898, 7.146], [10.137, -1.148, 6.477], [10.137, 3.995, 6.477], [2.056, -1.148, 6.477], [2.047, 0.66, 6.793], [10.128, 0.66, 6.793], [10.128, 5.803, 6.793], [9.584, -2.562, 5.5], [9.584, 2.581, 5.5], [9.584, 7.724, 5.5], [8.494, -3.87, 6.081], [8.494, 1.273, 6.081], [8.494, 6.416, 6.081], [8.352, 9.696, 6.254], [8.352, -0.589, 6.254], [8.352, 4.554, 6.254], [9.154, -1.267, 19.676], [13.257, -1.094, 19.255], [15.11, 1.643, 18.904], [8.496, -5.995, 19.542], [15.123, -4.016, 19.034], [16.735, -1.16, 19.591], [18.879, 1.866, 18.821], [11.367, -3.845, 18.539], [11.088, 1.59, 18.731], [21.032, -0.625, 19.243], [15.112, -8.361, 18.692], [7.881, -3.105, 21.831], [11.502, -2.402, 21.785], [13.168, 1.026, 21.793], [14.694, 4.016, 21.935], [13.818, -5.357, 21.605], [15.102, -2.154, 21.91], [16.805, 1.33, 21.739], [10.457, -5.806, 21.873], [17.54, -4.487, 21.917], [19.014, -1.46, 21.814], [20.623, 1.768, 21.782], [9.784, -1.733, 24.367], [13.457, -1.265, 24.367], [14.926, 2.007, 24.367], [8.315, -5.005, 24.367], [15.661, -4.07, 24.367], [17.13, -0.798, 24.367], [18.6, 2.475, 24.367], [11.988, -4.538, 24.367], [11.254, 1.54, 24.367], [20.803, -0.33, 24.367], [14.192, -7.343, 24.367], [8.07, -2.979, 27.125], [11.743, -2.512, 27.125], [13.212, 0.761, 27.125], [14.682, 4.033, 27.125], [13.947, -5.317, 27.125], [15.416, -2.044, 27.125], [16.886, 1.228, 27.125], [10.274, -5.784, 27.125], [17.62, -4.849, 27.125], [19.089, -1.577, 27.125], [20.558, 1.696, 27.125]]}, "notes_on_the_results": {"warnings": ["The first layer's atoms have moved sideways against one another by 0.7 Å in rms, so that layer has turned or rearranged under the rest of the film, and the results are for that structure. In PET-MAD this placing takes 0.58 J/m² to part, against a median of 0.55 for all 16."]}, "run_times": ["search of a film's placings with PET-MAD (188 atoms): 183 s on 16 vCPUs (AMD EPYC).", "r²SCAN+rVV10 relaxation of a slab, 5 runs (44 to 188 atoms): 80 to 539 s each on 16 vCPUs (AMD EPYC).", "r²SCAN+rVV10 levels of a slab (188 atoms): 115 s on 16 vCPUs (AMD EPYC)."]}